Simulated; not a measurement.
{"formula": "CuSiO3·H2O", "space_group": "R-3", "property": "the thermal expansion, the Grüneisen parameter, and the volume and bulk modulus when warm", "method": {"name": "quasi-harmonic phonons, starting from the crystal as relaxed in r²SCAN", "program": "The DFT code; the learned potential PET-OMat", "settings": {"functional": "r2SCAN", "axes": false}, "run_in": "r²SCAN", "by_quantity": ["bulk modulus: r²SCAN, Reuss's bound at 300 K", "Grüneisen parameter: r²SCAN, quasi-harmonic to first order, at 300 K", "heat capacity: r²SCAN, quasi-harmonic to first order, at constant pressure, with the electrons' part, if any, at 300 K", "linear thermal expansion: r²SCAN, quasi-harmonic to first order, at 300 K; a mean over directions", "mean linear thermal expansion: r²SCAN, quasi-harmonic to first order; a mean over directions"], "in_general": "Phonons at a few wavevectors are calculated with the crystal pulled and pushed, after relaxing it in the chosen functional. Grüneisen's relation gives the expansion, at the volume of 0 K. Further anharmonicity and magnetic disorder are left out. For 50 simple crystals at 300 K, PBEsol and r²SCAN were typically 5–10% off measurement, and one time in ten a quarter off (Adachi, 2009; Corruccini and Gniewek, 1961; others). The DFT code gives the forces and stresses. Our own scripts take the compliance and the phonons by finite differences, and sum over the modes. Learned potentials, on structures that they relaxed, usually guide the choice of wavevectors and swelling.", "caveats": ["Learned potentials only chose its wavevectors and screened its stability.", "This first-order formula was chosen here over the full quasi-harmonic one because it matched measured expansions better, and this crystal may have been among those compared."]}, "values": {"mean_linear_thermal_expansion_at_300_K_by_r²SCAN_in_10⁻⁶/K": 7.3, "mean_linear_thermal_expansion_from_300_to_1000_K_by_r²SCAN_in_10⁻⁶/K": 9.4, "mean_Grüneisen_parameter_at_300_K_by_r²SCAN": 0.88, "thermal_pressure_coefficient_at_300_K_by_r²SCAN_in_MPa/K": 2.14, "Reuss_bulk_modulus_at_300_K_by_r²SCAN_in_GPa": "96.8 (and 99.7 at 0 K without vibrations)", "heat_capacity_at_constant_pressure_at_300_K_by_r²SCAN_in_J/(K·mol_of_atoms)": 14.7, "volume_at_300_K_with_vibrations_by_r²SCAN_in_Å³_per_atom": "10.03 (and 9.92 without them)", "mean_linear_thermal_expansion_at_300_K_in_the_full_quasi-harmonic_approximation_by_r²SCAN_in_10⁻⁶/K": 7.5, "share_of_the_positive_part_of_the_expansion_at_300_K_that_modes_with_a_negative_Grüneisen_parameter_cancel_by_r²SCAN_in_%": 3}, "structure": {"cell": {"a": 14.58, "c": 7.756}, "sites": [["Cu", "18f", 0.0033, 0.406, 0.4357], ["H", "18f", 0.0279, 0.1521, 0.9547], ["H", "18f", 0.0615, 0.887, 0.1914], ["Si", "18f", 0.0415, 0.8243, 0.5414], ["O", "18f", 0.0189, 0.7191, 0.4357], ["O", "18f", 0.0443, 0.8626, 0.0726], ["O", "18f", 0.0656, 0.5584, 0.3821], ["O", "18f", 0.0716, 0.1806, 0.4166]], "relaxed_in": "r²SCAN", "starting_structure": "a measured one from the Crystallography Open Database"}, "notes_on_the_results": {"notes": ["Thermal expansion, quasi-harmonic to first order, in the DFT code with r²SCAN. The phonons are frozen waves at one special wavevector, in a supercell of 96 atoms, with the crystal pulled and pushed by up to 0.8%. The wavevectors were chosen by the learned potential PET-OMat, which gives 8.6 × 10⁻⁶/K for the mean coefficient, on a structure that the potential relaxed and DFT didn't. In our tests on smaller cells such a set typically missed a denser one's mean coefficient by 1%, and one time in ten by 4%.", "At 300 K the mean linear coefficient is 7.3 × 10⁻⁶/K. The mean coefficient is 2.7 at 100 K, 5.5 at 200 K, 8.4 at 400 K, 9.1 at 500 K, 9.8 at 700 K, 10.3 at 1000 K and 10.4 at 1300 K, and averages 9.4 from 300 to 1000 K. The modes and the stiffness are kept as at 0 K, so a real crystal's coefficient usually rises further when hot.", "At 300 K the coefficient is the mean Grüneisen parameter, 0.88, times the heat capacity, 2.42 J/(K cm³), over three times the bulk modulus, 97.7 GPa by Reuss's bound, all at the volume that zero-point motion gives at 0 K. The first two multiply to the thermal pressure coefficient, by which the pressure rises at fixed volume: 2.14 MPa/K. The full quasi-harmonic approximation, which lets the crystal soften as it swells and here, as a simplification, takes each frequency as a straight line in the strain, gives 7.5 × 10⁻⁶/K, and in insulators tends to overshoot.", "The lowest third of the modes, at 175 cm⁻¹ on average and with 58% of their kinetic energy on O, have a Grüneisen parameter of 0.85, and add 3.7 × 10⁻⁶/K to the mean coefficient. For the middle third (479 cm⁻¹, 62% on O) those are 0.94 and 2.9, and for the highest (1629 cm⁻¹, 57% on H) 0.86 and 0.7. In our test, a finer set of wavevectors typically moved such a parameter by under 0.1, but by up to 0.4, and a frequency by up to 6%. Modes with a negative Grüneisen parameter cancel 3% of what the rest adds.", "Zero-point motion changes the static crystal's volume by +0.79%, and warming to 300 K by a further +0.35%, which makes 10.03 Å³ per atom. That takes the bulk modulus from the static crystal's 99.7 GPa to 96.8. The heat capacity at 300 K is 14.6 J/(K·mol of atoms) at constant volume, and 14.7 at constant pressure.", "The calculated modes' frequencies follow, in cm⁻¹ at the volume of 0 K, with each one's Grüneisen parameter under an even pressure in brackets. At q = (0, 0, 3/2) ≡ (0, 1, 1/2): 2 × 73 (−0.56), 75 (−1.54), 2 × 92 (0.47), 111 (1.64), 116 (1.15), 120 (0.79), 2 × 121 (0.95), 2 × 121 (1.28), 2 × 129 (0.34), 133 (0.27), 2 × 136 (0.40), 140 (0.49), 2 × 144 (1.50), 149 (2.09), 2 × 167 (2.15), 2 × 172 (0.44), 179 (1.92), 2 × 187 (1.66), 188 (0.05), 2 × 194 (0.90), 196 (0.04), 210 (1.66), 215 (1.22), 2 × 216 (0.74), 222 (0.75), 2 × 235 (0.52), 239 (1.52), 249 (0.73), 2 × 261 (0.22), 2 × 262 (1.90), 278 (0.17), 278 (1.07), 2 × 290 (1.05), 2 × 290 (1.37), 2 × 315 (1.70), 2 × 323 (0.66), 332 (2.14), 2 × 344 (0.93), 348 (0.33), 2 × 390 (0.81), 391 (0.28), 2 × 394 (0.74), 411 (0.92), 428 (0.73), 447 (0.82), 2 × 455 (1.05), 2 × 459 (0.72), 463 (1.35), 2 × 493 (0.86), 495 (1.06), 497 (1.22), 2 × 500 (0.62), 531 (0.97), 2 × 532 (1.09), 548 (0.89), 2 × 554 (0.90), 2 × 575 (0.58), 594 (0.38), 604 (1.05), 2 × 610 (0.93), 656 (0.68), 2 × 665 (0.79), 713 (1.08), 2 × 723 (0.85), 2 × 732 (1.20), 2 × 758 (1.02), 764 (0.91), 789 (0.79), 870 (0.82), 2 × 872 (0.84), 881 (0.84), 2 × 914 (0.78), 2 × 921 (0.80), 934 (0.93), 2 × 940 (0.98), 940 (0.95), 2 × 949 (0.90), 960 (0.69), 2 × 985 (0.82), 994 (0.59), 999 (0.87), 2 × 1000 (0.68), 1028 (1.01), 2 × 1047 (0.67), 1582 (−0.03), 2 × 1583 (−0.01), 2 × 1595 (0.02), 1607 (0.02), 3207 (−0.61), 2 × 3274 (−0.51), 2 × 3351 (−0.42), 3377 (−0.39), 2 × 3562 (−0.22), 3564 (−0.21), 2 × 3573 (−0.21), 3575 (−0.22). Here q is in the reciprocal axes of the conventional cell. After ≡ comes the shortest equivalent wavevector.", "In DFT the crystal is stable at the wavevectors that were calculated, near the volume that zero-point motion gives it, and hasn't been tested elsewhere. It is stable throughout the zone in the learned potential PET-OMat, on a structure that the potential relaxed and DFT didn't. Left out are defects, melting and other changes of phase, and any anharmonicity beyond the modes' shift with strain. The spins keep their order at 0 K, so what its loss does to the volume, which makes Invar and other magnets shrink, is left out too."], "on_the_method": {"caveats": ["The wavevectors were chosen by the learned potential PET-OMat, which gives 8.6 × 10⁻⁶/K for the mean coefficient, on a structure that the potential relaxed and DFT didn't. In our tests on smaller cells such a set typically missed a denser one's mean coefficient by 1%, and one time in ten by 4%.", "For the middle third (479 cm⁻¹, 62% on O) those are 0.94 and 2.9, and for the highest (1629 cm⁻¹, 57% on H) 0.86 and 0.7. In our test, a finer set of wavevectors typically moved such a parameter by under 0.1, but by up to 0.4, and a frequency by up to 6%."]}}, "run_times": {"this_calculation": ["The learned potential PET-OMat, relaxation, and quasi-harmonic phonons in supercells (48-atom unit cell): 5.1 min on 16 vCPUs (AMD EPYC).", "r²SCAN single point, 104 runs (96 atoms, spin-polarised): from 17 s (32 k-points) to 6.5 min (36 k-points) on 16 vCPUs, summing to 3.1 h.", "Together these used 52 vCPU-hours."]}}